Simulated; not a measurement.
{"formula": "Mg8Sn", "space_group": "I4/mmm", "property": "Bader charges", "method": {"name": "r²SCAN, with Bader's analysis of the density", "program": "our DFT code", "known_error": "In our tests on over 100 crystals, our DFT code's and VASP's mean charges of an element differed by 0.01 e in the median, and by about 0.3 e at most, in perchlorates, where our DFT code's match a calculation with all the electrons."}, "notes": ["Sites are numbered by element in the order of the structure's list, and are given only where an element's atoms differ by 0.05 e or more.", "A Bader charge is not an oxidation state: in a salt it's usually smaller, and in an alloy it also counts how the atoms share the space.", "Our own script averages the atoms' charges, and gives any maximum of the density on a bond between two like atoms of a non-metal or metalloid to those atoms.", "Electrons between the atoms, as in an electride, count as an atom's unless the density has a maximum there.", "The values leave out spin–orbit coupling."], "values": {"mean_charges_e": {"Mg": 0.4, "Sn": -3.22}, "charges_of_unlike_sites_e": {"Mg1": 0.31, "Mg2": 0.49}, "mean_basin_volumes_Å3": {"Mg": 18.4, "Sn": 55.6}}, "structure": {"cell": {"a": 9.582, "c": 4.425}, "sites": [["Mg", "8h", 0.3338, 0.3338, 0], ["Mg", "8i", 0.3334, 0, 0], ["Sn", "2a", 0, 0, 0]], "relaxed_in": "r²SCAN", "starting_structure": "a calculated one from the Alexandria database"}, "ground_state": {"method": "r²SCAN", "program": "our DFT code", "energy_above_hull_meV_per_atom": 44, "magnetic_order": "none"}, "run_times": {"this_property": ["Our DFT code, r²SCAN single point with Bader charges (9 atoms, 648 k-points): 25 s on 4 vCPUs (AMD EPYC)."]}}